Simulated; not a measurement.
{"step": "chd* → cyclo[CH2CHCHCHCHCH]* + H*", "abbreviations": {"chd": "1,3-cyclohexadiene, C6H8"}, "face": "tetragonal MoSi₂(110)", "about": "Part of a network of reactions for the thermal atomic layer deposition of MoSi2 on itself. The slab was cut from the crystal at rev-vdW-DF2's lattice (a = 3.215, c = 7.867 Å), and is 6.8 Å thick, with its lowest 50% of atoms held and Mo and Si outermost. In rev-vdW-DF2 its surface energy is 8% above that of the lowest face that was tried, (112), at chemical potentials midway between those of the film's equilibria with its two neighbouring solids. In rev-vdW-DF2's tests of this slab with Cl, CO and an adatom, a finer k-mesh than the energies' moved an energy of adsorption by up to 0.005 eV (0.2%), a wider cell (where the site was the same) by 0.007 eV (0.3%), and more held layers by 0.04 eV (2.1%), where the percentages are of those energies' mean size. The film is taken to be this form of the crystal, though it may grow in another, or be amorphous.", "method": "Plane-wave PAW DFT in our DFT code. rev-vdW-DF2 made the structures and vibrations, from starts that learned potentials proposed, and r²SCAN+rVV10, optB88-vdW and RPBE are single points on those structures. optB88-vdW is close kin to rev-vdW-DF2, so their agreement shows little, and RPBE has no dispersion, so it binds large fragments too weakly. A star marks what is adsorbed. Each fragment is alone in its cell on a clean face, where a film that grows is crowded and rough. Energies are electronic, with no zero-point energy unless they say so. The slab is Mo28Si56, with its lowest 42 atoms held, in a cell of 1.25 nm² by 25 Å, with a dipole correction. Its k-mesh is 2×2 shifted for structures and 3×3 for energies, which are extrapolated from a Gaussian smearing of 0.2 eV. Each energy had a search for lower electronic states. rev-vdW-DF2's also tested for a magnet, and the other methods have spin only where it found one. Wavenumbers are with the slab held still, so by the reduced mass the stretch of a bond to one of its atoms is too low, by up to about half where that atom is much the lighter. Reactants and products are each at their lowest found, and apart, from runs that aren't among those timed here. Free molecules and solids were relaxed in rev-vdW-DF2 too, in cells and meshes of their own, and each method has one cutoff for them and the slab. Atoms count as bonded within 1.22 times the sum of their covalent radii plus 0.1 Å, and hollows of different stacking aren't told apart.", "search": "The learned potential PET-MAD began 18 scans and 40 guesses with the bonds half made, and refined the lowest, which it also tried at 24 other places. Another learned potential climbed from 32 copies of the lowest tops. DFT tried 3 of the lowest paths, and a lower one may exist. Moves between sites and conformers are taken to be faster than the step. One calculator jumped between all these structures, which is the likely cause of any warning on its trajectory's energy.", "known_errors": ["Against 15 barriers of small molecules on Ru, Rh, Ir and NiAl, derived from measurements (three are those of functionals that match molecular beams, one of them RPBE), the mean absolute error was 0.41 eV (46% of the mean size) in rev-vdW-DF2, 0.50 (55%) in r²SCAN+rVV10, 0.35 (39%) in optB88-vdW and 0.16 (18%) in RPBE. On average rev-vdW-DF2 put the 7 from the gas 0.56 eV (77%) too low, the 5 splittings on the surface 0.29 eV (31%) too low and the 3 recombinations 0.28 eV (22%) too high. In rev-vdW-DF2, 29 differences between them of over 0.2 eV (0.87 on average) were 58% off, and 86% had the right sign. So rev-vdW-DF2 missed our pass mark (0.2 eV and 25%, with differences under 50% off and 85% right in sign). RPBE met it. Trends between faces are barely tested. No measured case had a halogen, a precursor or a large ligand, or was on Mo or a silicide.", "A random 162 steps were searched again on PET-MAD alone, about three times as hard and from another seed. In rev-vdW-DF2 its top was over 0.1 eV lower (about 14% of a typical barrier) in 24, and that much higher in 11. Only 10 of the lower ones were converged saddles that lead to the products, and those were at most 0.5 eV lower.", "As a test of the program alone, VASP made r²SCAN+rVV10 single points on the same structures for 1099 steps of smaller fragments without spin. Its barriers differed from our DFT code's by a mean 0.004 eV (0.6% of their mean size), and by at most 0.03."], "outcome": "The top is a saddle that was converged on DFT's forces, with a negative curvature along its mode. DFT relaxations from its two sides gave the structures before and after it. Those could stop at 0.05 eV/Å, so either may be a shelf and no true minimum.", "top_above_the_reactants_eV": {"rev-vdW-DF2": 1.02, "r²SCAN+rVV10": 1.17, "optB88-vdW": 0.97, "RPBE": 0.94, "range": "0.23 eV, 22% of their mean size (0.20 eV without RPBE)"}, "top_above_the_free_molecule_eV": {"rev-vdW-DF2": -0.93, "r²SCAN+rVV10": -0.92, "optB88-vdW": -0.86, "RPBE": 0.57, "range": "1.50 eV, 183% of their mean size (0.07 eV without RPBE)", "signs": "differ, but only by RPBE's"}, "reaction_energy_eV": {"rev-vdW-DF2": 0.35, "r²SCAN+rVV10": 0.45, "optB88-vdW": 0.34, "RPBE": 0.45, "range": "0.11 eV, 28% of their mean size (0.11 eV without RPBE)", "signs": "agree"}, "rates": {"about": "By transition-state theory, at kT/h over the highest in free energy of the top and the two sides, with no tunnelling, diffusion or count of equivalent paths. Where two fragments meet, a constant is per site, and is to be multiplied by both coverages. The adsorbate's atoms vibrate harmonically on a rigid slab, with imaginary modes and those under 50 cm⁻¹ raised to that, which understates the entropy of what is loosely bound.", "°C": [200, 300, 400], "forward": {"rev-vdW-DF2_zero_point_change_to_the_top_eV": -0.1, "rev-vdW-DF2_prefactor_over_the_top_at_300_°C_per_s": "1.1e+13", "log10_rate_constant_per_s": {"rev-vdW-DF2": [3.2, 5.0, 6.2], "r²SCAN+rVV10": [1.6, 3.7, 5.1], "optB88-vdW": [3.8, 5.4, 6.6], "RPBE": [4.1, 5.7, 6.9], "range": [2.5, 2.0, 1.8], "range_without_RPBE": [2.2, 1.7, 1.5]}}, "backward": {"rev-vdW-DF2_zero_point_change_to_the_top_eV": 0.03, "rev-vdW-DF2_prefactor_over_the_top_at_300_°C_per_s": "7.8e+12", "log10_rate_constant_per_s": {"rev-vdW-DF2": [5.4, 6.7, 7.6], "r²SCAN+rVV10": [4.9, 6.3, 7.3], "optB88-vdW": [5.8, 7.1, 7.9], "RPBE": [7.3, 8.3, 9.0], "range": [2.4, 2.0, 1.7], "range_without_RPBE": [0.9, 0.8, 0.6]}}, "from_the_gas": {"about": "Of an ideal gas that is trapped at every collision, and then either leaves or takes this step, on 15 sites a nm².", "collisions_per_site_and_s_at_10_Pa": [9000.0, 8200.0, 7600.0], "log10_chance_per_collision": {"rev-vdW-DF2": [0.0, 0.0, 0.0], "r²SCAN+rVV10": [0.0, 0.0, 0.0], "optB88-vdW": [0.0, 0.0, 0.0], "RPBE": [-11.0, -10.0, -9.3], "range": [11.0, 10.0, 9.3], "range_without_RPBE": [0.0, 0.0, 0.0]}}}, "in_rev-vdW-DF2": {"apart": {"chd*": "C to 1 Mo (×2); C to 1 Si; C to 1 Mo and 1 Si; H to 1 Mo", "cyclo[CH2CHCHCHCHCH]*": "C to 1 Mo (×3); C to 1 Si (×2)", "H*": "H to 1 Mo"}, "along_the_path": {"before": {"eV_against_the_top_on_the_structures_mesh": -0.21, "parting_C10–H12_Å": 1.19, "bonded": "C to 1 Si; C to 1 Mo (×2); H to 1 Mo"}, "top": {"eV_against_the_top_on_the_structures_mesh": 0.0, "parting_C10–H12_Å": 1.71, "bonded": "C to 1 Si; C to 1 Mo (×2); H to 1 Mo and 1 Si"}, "after": {"eV_against_the_top_on_the_structures_mesh": 0.0, "parting_C10–H12_Å": 1.8, "bonded": "C to 1 Si; C to 1 Mo (×2); H to 1 Mo and 1 Si"}}, "at_the_top": {"bonds_to_the_slab_Å": {"C5–Si(s)": [2.04], "C10–Mo(s)": [2.48], "H12–Si(s)": [1.75], "H12–Mo(s)": [1.77], "C13–Mo(s)": [2.55]}, "own_bonds_Å": {"C1–C3": 1.37, "C3–C5": 1.46, "C5–C7": 1.53, "C7–C10": 1.52, "C1–C13": 1.45, "C10–C13": 1.42}, "bader_charge_e": -1.03, "bader_charges_e": {"C1": -0.08, "C3": -0.06, "C5": -0.44, "C7": 0.05, "C10": -0.12, "C13": -0.13}, "work_function_eV": {"clean": 4.45, "with_it": 4.03}, "d_band_centre_of_the_bonded_atoms_when_clean_eV": -0.11, "largest_move_of_a_slab_atom_Å": 0.47, "wavenumbers_cm-1": "99i 99 112 156 249 282 340 431 478 538 552 587 709 738 831 834 860 889 921 926 968 1000 1030 1057 1119 1122 1165 1245 1297 1341 1381 1402 1429 1517 1642 2884 2925 2981 3037 3038 3065 3076", "structure_Å": "C1 0.00 0.00 2.64; H2 -0.90 -0.60 2.80; C3 -0.06 1.37 2.72; H4 -1.01 1.88 2.90; C5 1.16 2.15 2.48; H6 1.07 3.19 2.83; C7 2.40 1.45 3.02; H8 3.31 2.03 2.77; H9 2.35 1.39 4.13; C10 2.48 0.03 2.48; H11 3.38 -0.54 2.74; H12 3.14 0.77 1.09; C13 1.26 -0.68 2.39; H14 1.29 -1.77 2.50; Si(s) 1.25 2.31 0.45; Mo(s) 2.15 -0.26 0.04; Si(s) 3.87 1.85 -0.07"}}, "notes": ["No barrier was sought between the gas and its adsorbed state."], "run_times": ["a search for a fragment's poses with the learned potential PET-MAD (98 atoms): 942 s on 16 vCPUs (Intel Xeon).", "a search for a step's saddles with the learned potential PET-MAD (98 atoms): 510 s on 16 vCPUs (AMD EPYC).", "rev-vdW-DF2 search for a saddle and its ends in our DFT code, with the learned potential PET-MAD choosing the steps, 2 runs (98 atoms): 1,075 to 1,176 s each on 16 vCPUs (Intel Xeon).", "rev-vdW-DF2 relaxation of a slab in our DFT code (84 atoms): 23 s on 16 vCPUs (AMD EPYC).", "rev-vdW-DF2 single point on a slab in our DFT code, with a search for lower electronic states, 3 runs (84 to 98 atoms): 23 to 482 s each on 16 vCPUs (AMD EPYC, Intel Xeon).", "r²SCAN+rVV10 single point on a slab in our DFT code, with a search for lower electronic states, 2 runs (84 to 98 atoms): 89 to 261 s each on 16 vCPUs (AMD EPYC, Intel Xeon).", "optB88-vdW single point on a slab in our DFT code, with a search for lower electronic states, 2 runs (84 to 98 atoms): 34 to 69 s each on 16 vCPUs (AMD EPYC).", "RPBE single point on a slab in our DFT code, with a search for lower electronic states, 2 runs (84 to 98 atoms): 37 to 48 s each on 16 vCPUs (AMD EPYC, Intel Xeon).", "searches for saddles and their ends with a learned potential, and not DFT (98 atoms): 21 s on one shared H100.", "rev-vdW-DF2 force constants of an adsorbate by finite differences in our DFT code, 3 runs (98 atoms): 456 to 812 s each on 16 vCPUs (AMD EPYC, Intel Xeon)."]}